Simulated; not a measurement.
{"formula": "In3O3N", "space_group": "Ima2", "property": "orbital make-up of the electronic states", "method": {"name": "r²SCAN, with Löwdin's projections of the states", "program": "our DFT code", "known_error": "In our tests on 61 crystals, our DFT code and VASP agreed within 0.05 eV on a centre and 1 point on a share nine times in ten, but another choice of orbitals often changes a share by 10 to 60% of itself, and typically moves a centre by 0.1 eV, or by 0.3 for an early metal's d and 0.7 for a metal's p."}, "notes": ["Our DFT code projects the states on free atoms' orbitals, made orthogonal by Löwdin's method, and our own script averages over energy, so counts and shares are approximate.", "A shell's centre is the mean energy of the middle 80% of its filled states, over all its element's atoms, and its marks are the means around their 10% and 90% points. Its count includes its share of the bonds, so a formally empty shell has one too.", "What a shell has below the lowest energy that is counted, as in the 2s bands of N, O and F, is left out, so its count can be short.", "Energies are from the Fermi level, and states are counted down to −12 eV, or −17 for In 5s. A shell may have gaps between its marks, so its centre is a mean and needn't be a level. Weight in a distant band can pull a mark far out, and the centre too.", "Densities of states are of both spins, and are converged to about 5%, except beside narrow peaks and in dips. Those at the Fermi level are averaged over about 0.1 eV, so beside a steep edge they take in its tail.", "The rest of the states lies in shells that aren't named, such as most elements' outer s, or in no orbital, as between the atoms.", "These states are calculated without spin–orbit coupling, which would split In 5p."], "caution": "The crystal's structure or ground state is in some doubt; see the notes after the results.", "values": {"filled_shells": {"In 5s": {"electrons_per_atom": 0.6, "centre_eV": -5.67, "lower_mark_eV": -9.8, "upper_mark_eV": -3.1}, "In 5p": {"electrons_per_atom": 0.8, "centre_eV": -3.96, "lower_mark_eV": -6.9, "upper_mark_eV": -1.8}, "O 2p": {"electrons_per_atom": 4.9, "centre_eV": -3.61, "lower_mark_eV": -5.9, "upper_mark_eV": -1.9}, "N 2p": {"electrons_per_atom": 4.2, "centre_eV": -2.11, "lower_mark_eV": -5.2, "upper_mark_eV": -0.6}}, "states_at_the_fermi_level_per_eV_per_atom": 0.012, "mean_states_per_eV_per_atom_in_ranges_from_the_fermi_level": {"−1.5 to 0 eV": 0.28, "−0.3 to 0 eV": 0.14, "0 to 0.3 eV": 0.004, "0 to 1.5 eV": 0.014}, "shares_at_the_fermi_level_percent": {"N 2p": 79, "O 2p": 8, "In 5p": 5, "In 5s": 3, "the rest": 5}, "states_at_the_fermi_level_per_eV_per_atom_of_its_element": {"In 5s": 0.001, "In 5p": 0.001, "O 2p": 0.002, "N 2p": 0.065}}, "structure": {"cell": {"a": 6.48, "b": 9.129, "c": 6.505}, "sites": [["In", "4a", 0, 0, 0], ["In", "4b", 0.25, 0.1161, 0.4782], ["In", "4b", 0.25, 0.7467, 0.7425], ["O", "4b", 0.25, 0.5125, 0.2551], ["O", "8c", 0.0137, 0.7458, 0.489], ["N", "4b", 0.25, 0.5135, 0.7159]], "relaxed_in": "r²SCAN", "starting_structure": "a calculated one from the Materials Project"}, "ground_state": {"method": "r²SCAN", "program": "our DFT code", "energy_above_hull_meV_per_atom": 63, "magnetic_order": "none"}, "notes_on_the_results": {"notes": ["Within 1.5 eV of the Fermi level the density of states, per eV and atom and averaged over about 0.1 eV, is highest (0.52) at −1.15 eV. Within 1.5 eV of the Fermi level it is lowest (0.004) at +0.15 eV.", "The remaining notes are on the crystal's structure and ground state.", "Another structure of this formula, one from the Materials Project in space group R-3m, lies 22 meV per atom below the crystal.", "The ground state's bands, in r²SCAN, touch or overlap only slightly, and that functional can close a real gap."]}, "run_times": {"this_property": ["Our DFT code, r²SCAN single point with density of states (14 atoms, 8×8×8 k-mesh, 14×14×14 k-mesh for the density of states): 55 s on 16 vCPUs (AMD EPYC)."]}}